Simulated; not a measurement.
{"formula": "CsCu2Br3", "space_group": "Cmcm", "property": "Seebeck coefficient against doping and temperature", "of": {"carriers": "holes"}, "method": {"name": "Boltzmann equation at a constant relaxation time, on HSE06's bands with spin–orbit coupling, as our own script fitted them to its levels and r²SCAN's", "program": "The DFT code and BoltzTraP2 26.3.1", "known_error": "In our only tests with gaps over 1 eV in r²SCAN, on three oxides and TiCoSb, whose gaps reach 2.2 eV, it fell short of all 14 measured coefficients, typically by a third."}, "notes": ["BoltzTraP2 interpolated the bands from 81 k-points that symmetry leaves distinct, and misses further points near the edges by about 1 meV.", "Each mass is that of one parabolic band with as many holes and the same conductivity or Seebeck coefficient.", "The values without an axis are for grains of all orientations side by side.", "While one sign of carrier conducts, the coefficient depends on how the relaxation time changes with energy, and not on its length. The second set of values has scattering in proportion to the density of states, which in doped crystals missed measurements by more, nearly always falling short, and sometimes had the wrong sign.", "The highest power factor is sought among the dopings of 10¹⁷ to 10²¹ per cm³ that give the coefficient the carriers' own sign, and leave the Fermi level within 0.5 eV of the gap.", "Doping only moves the Fermi level in the static crystal's bands, which is crude at 10²¹ per cm³. Phonon drag and polarons are left out, and whether the crystal can be so doped or so heated isn't calculated.", "The remaining notes are on the crystal's structure and ground state.", "r²SCAN binds monovalent Cu in halides too weakly against divalent Cu and the metal, by 0.3 to 0.5 eV for each Cu atom in our tests against measurement. So it makes the real CuCl, CuBr and CuI unstable, and halides with less Cu too stable.", "r²SCAN+rVV10 puts Cu's and Ag's filled d levels too high, so such a compound's gap is typically 1 to 2 eV too narrow, and can close."], "caution": "The crystal's structure or ground state is in some doubt; see the notes after the results.", "structure": {"cell": {"a": 9.556, "b": 12.222, "c": 5.733}, "sites": [["Cs", "4c", 0, 0.1679, 0.25], ["Cu", "8e", 0.365, 0, 0], ["Br", "4c", 0, 0.6316, 0.25], ["Br", "8g", 0.2201, 0.8839, 0.25]], "relaxed_in": "r²SCAN+rVV10", "starting_structure": "a measured one from the Crystallography Open Database"}, "values": {"net_doping_per_cm3": [1e+18, 1e+19, 1e+20, 1e+21], "seebeck_coefficient_microvolt_per_K": {"300 K": [557, 361, 182, 61], "600 K": [664, 466, 273, 100], "900 K": [715, 516, 320, 132]}, "seebeck_coefficient_with_scattering_by_density_of_states_microvolt_per_K": {"300 K": [481, 285, 107, 23], "600 K": [586, 389, 198, 51], "900 K": [649, 451, 256, 81]}, "seebeck_coefficient_by_axis_microvolt_per_K": {"a": {"300 K": [534, 337, 154, 21], "600 K": [622, 424, 229, 50], "900 K": [671, 473, 276, 88]}, "b": {"300 K": [576, 380, 203, 64], "600 K": [674, 476, 280, 87], "900 K": [708, 510, 312, 111]}, "c": {"300 K": [575, 379, 200, 83], "600 K": [696, 498, 305, 135], "900 K": [749, 551, 354, 166]}}, "conductivity_over_relaxation_time_1e18_per_ohm_m_s": {"300 K": [0.015, 0.15, 1.4, 9.3], "600 K": [0.011, 0.11, 1.0, 7.6], "900 K": [0.0079, 0.078, 0.76, 6.0]}, "conductivity_over_relaxation_time_by_axis_1e18_per_ohm_m_s": {"a": {"300 K": [0.02, 0.2, 1.7, 6.6], "600 K": [0.011, 0.11, 0.99, 5.0], "900 K": [0.0064, 0.064, 0.6, 3.7]}, "b": {"300 K": [0.013, 0.13, 1.2, 11], "600 K": [0.01, 0.1, 1.0, 8.0], "900 K": [0.0076, 0.076, 0.74, 5.7]}, "c": {"300 K": [0.013, 0.13, 1.2, 11], "600 K": [0.011, 0.11, 1.1, 9.9], "900 K": [0.0095, 0.095, 0.94, 8.5]}}, "fermi_level_below_the_valence_band_top_eV": {"300 K": [-0.1, -0.04, 0.03, 0.15], "600 K": [-0.28, -0.16, -0.03, 0.13], "900 K": [-0.48, -0.3, -0.12, 0.09]}, "conductivity_mass_in_electron_masses": {"300 K": [1.8, 1.9, 2.0, 3.0], "600 K": [2.6, 2.6, 2.7, 3.7], "900 K": [3.6, 3.6, 3.7, 4.7]}, "seebeck_mass_in_electron_masses": {"300 K": [1.6, 1.6, 1.8, 2.1], "600 K": [1.9, 1.9, 1.9, 1.8], "900 K": [1.9, 1.9, 1.8, 1.7]}, "highest_power_factor_over_relaxation_time_1e10_W_per_m_K2_s": {"300 K": 5.2, "600 K": 10, "900 K": 12}, "doping_at_that_power_factor_per_cm3": {"300 K": 3e+20, "600 K": 4e+20, "900 K": 5e+20}, "seebeck_coefficient_at_that_power_factor_microvolt_per_K": {"300 K": 119, "600 K": 172, "900 K": 187}, "gap_of_these_bands_eV": 3.06}, "ground_state": {"method": "r²SCAN+rVV10", "program": "dft", "energy_above_hull_meV_per_atom": 1, "magnetic_order": "none"}, "notes_on_the_results": {"notes": ["The bands are r²SCAN's, corrected by a fit to HSE06's own levels at 38 k-points. Near the edges the fit misses a point that is left out of it by about 7 meV, on average.", "The bands have a gap of 3.06 eV, against a gap of 1.92 eV in r²SCAN with spin–orbit coupling.", "Within 0.3 eV of their top, the valence bands have maxima at Γ (one valley).", "The remaining notes are on the crystal's structure and ground state.", "Its volume ends 5% smaller than in the measured structure from which it began, which is beyond the usual error."]}, "run_times": {"this_property": ["r²SCAN single point, 2 runs (12 atoms): 6 s (32 k-points) and 18 s (120 k-points) on 4 vCPUs (Intel Xeon 6975P-C).", "r²SCAN single point with band energies, 2 runs (12 atoms, 32 k-points): 9 s (bands at 4 k-points) and 12 s (bands at 55 k-points) on 4 vCPUs (Intel Xeon 6975P-C).", "r²SCAN+SOC single point with band energies, 5 runs (12 atoms, 32 k-points): from 9 s (bands at 8 k-points) to 29 s (bands at 45 k-points) on 16 vCPUs, summing to 92 s.", "Gaussian-process model of a hybrid's correction to the bands, 3 runs: 1 to 2 s each on 4 vCPUs (Intel Xeon), summing to 4 s.", "HSE06+SOC single point with band energies, 4 runs (12 atoms, 3×3×3 k-mesh, light settings): from 57 s (bands at 6 k-points) to 74 s (bands at 9 k-points) on 32 vCPUs (AMD EPYC), summing to 4.4 min.", "BoltzTraP2, band interpolation and Boltzmann transport (12 atoms, 11 bands, 81 irreducible k-points): 5 s on 4 vCPUs (Intel Xeon).", "BoltzTraP2, band interpolation and search for valleys (12 atoms, 11 bands, 81 irreducible k-points): 2 s on 4 vCPUs (Intel Xeon).", "Together these used 2.8 vCPU-hours."]}}